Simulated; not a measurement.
{"title": "Diffusion of Pt through RhSi, by Si vacancies", "series": ["Guests in RhSi, on the Si site", "Pt in silicides, on a non-metal's site"], "method": "Plane-wave PAW DFT in our DFT code, in a neutral periodic cell of the ideal crystal, of fixed size, at 0 K, with no zero-point energy or spin–orbit coupling. The learned potential PET-OMat-S 1.0 proposed starting structures, and gives none of the values. r²SCAN relaxed them with quicker settings: a 2×2×2 k-mesh, a smearing of 0.2 eV, coarser grids, larger cores for a host's late metals, and plane waves that fade out around 390 eV. r²SCAN's energies are single points at those structures, on a 6×6×5 mesh (interpolated from a coarser one) with that cutoff at 570 eV and a search for lower electronic and magnetic states, and are extrapolated from a smearing of 0.1 eV to none. PBEsol, RPBE and optB86b-vdW gave single points on the coarse mesh, with spin only where r²SCAN has moments and with those structures stretched to each one's own lattice, and take r²SCAN's correction for the mesh.", "search": "The potential found 27 forms and tried 96 paths between them. r²SCAN then made 18 relaxations, screened the saddles that could matter by single points, and made 8 climbing-image elastic bands, from bent starts. No saddle's vibrations were calculated. The search allows one vacancy, within 4.9 Å of the guest, and at most one host atom on a wrong site, so it leaves out clusters of vacancies. This is diffusion through the perfect lattice, while in a real film grain boundaries are often much faster.", "definitions": "The migration barrier is the highest saddle of the lowest path found on which the guest can travel without end, over the defect's lowest form. The pair has to travel as a whole, so the vacancy must also get round the guest, or leave it and come back. A binding energy is positive where the two attract. The activation energies are the highest saddle over the lone guest on its site, with and without the cost of making the vacancy, and hold at low temperature while few guests are paired. But where a vacancy costs less than the binding energy, most guests on these sites are paired in equilibrium, so the one with equilibrium vacancies counts from the pair, and equals the migration barrier. Clusters aren't allowed for. A guest that prefers another sort of site has to pay that difference too. A removed host atom goes to a reservoir at either of two limits. Each is where the host meets that pure element (face-centred cubic Rh; diamond-cubic Si) or, if that comes first, where the other element's vacancies cost nothing. Each method has its own limits, which are named as in r²SCAN. These are outer bounds, which ignore antisites, the host's other compounds and any that the guest would form. A relaxation volume is by how much the defect would swell the crystal at a fixed shape (which the bulk modulus also assumes), and directions are on the conventional cell's three axes.", "known_errors": "Against measurements, the main method's activation energies with equilibrium vacancies, taken at a pure element's chemical potential or midway between the two and not at these records' narrower limits, were 51% off on average (2.25 eV, and at worst 101% too high, for Mo in MoSi₂) for 10 cases in TiC, ZrC, NbC, NiAl, MoSi₂, TiSi₂, CoSi₂ and TiN, and 9 were too high. That misses our mark for the values. The other functionals erred alike. The cell's size and the search's limits explain a part. The rest, which wasn't tested, is probably that real samples are off stoichiometry, and diffuse by clusters of defects or along boundaries. So diffusion in a real film may be many decades faster. The barrier wasn't checked apart from the other terms. In tests, a final mesh 1.6 times as dense moved 9 barriers by 0.01 eV on average (0.4% of their size, and 0.03 eV at most), and 21 vacancies' formation energies by 0.03 eV on average (1.4% of their size, and 0.13 eV at most). Cells of twice the size moved 14 barriers by 0.09 eV on average (3.0% of their size, and 0.39 eV at most), and 12 vacancies' formation energies by 0.07 eV on average (2.3% of their size, and 0.29 eV at most). VASP in our DFT code's place moved 7 barriers by 0.01 eV on average (0.3% of their size, and 0.02 eV at most), and 4 vacancies' formation energies by 0.01 eV on average (0.3% of their size, and 0.02 eV at most). The search can miss a lower path or form. Of 53 routes that a test searched again, twice as hard and with other potentials, 4 ended with a saddle or a resting form over 0.1 eV lower, and 2 with one that much higher, by up to 23% of the barrier. Binding energies are less sure in proportion. The denser mesh moved 7 of them by 0.03 eV on average (9% of their size, and 0.06 eV at most), and the larger cells moved 10 by 0.04 eV (10%, and 0.14 eV at most).", "doubts": ["Some of these results are doubtful; see the notes after them."], "host": {"name": "RhSi", "structure": "MnP type", "space_group": "Pnma (62)", "r²SCAN lattice constants, Å": [5.545, 3.092, 6.376], "r²SCAN bulk modulus, GPa": 218, "supercell": "96 sites, at least 11.26 Å from their images", "formation energy, eV per atom": {"r²SCAN": -0.85, "PBEsol": -0.89, "RPBE": -0.79, "optB86b-vdW": -0.78}, "r²SCAN mean Bader charges, e": {"Rh": -0.81, "Si": 0.81}, "r²SCAN chemical potentials, in eV from the pure elements'": {"Rh-rich": {"Rh": 0.0, "Si": -1.69}, "Si-rich": {"Rh": -1.69, "Si": 0.0}}}, "values": {"migration barrier, eV": {"r²SCAN": 0.66, "PBEsol": 0.62, "RPBE": 0.63, "optB86b-vdW": 0.62}, "vacancy's formation energy, eV": {"against pure Si": {"r²SCAN": 3.07, "PBEsol": 3.29, "RPBE": 2.79, "optB86b-vdW": 3.06}, "Rh-rich": {"r²SCAN": 1.38, "PBEsol": 1.52, "RPBE": 1.21, "optB86b-vdW": 1.49}, "Si-rich": {"r²SCAN": 3.07, "PBEsol": 3.29, "RPBE": 2.79, "optB86b-vdW": 3.06}}, "activation energy with equilibrium vacancies, eV": {"Rh-rich": {"r²SCAN": 1.53, "PBEsol": 1.75, "RPBE": 1.37, "optB86b-vdW": 1.68}, "Si-rich": {"r²SCAN": 3.22, "PBEsol": 3.52, "RPBE": 2.95, "optB86b-vdW": 3.25}}, "binding energy of the lowest pair, eV": {"r²SCAN": 0.52, "PBEsol": 0.39, "RPBE": 0.48, "optB86b-vdW": 0.43}, "activation energy at a fixed concentration of vacancies, eV": {"r²SCAN": 0.15, "PBEsol": 0.24, "RPBE": 0.16, "optB86b-vdW": 0.19}, "r²SCAN binding energy of a pair 4.83 Å apart, partly with the quicker settings, eV": 0.11, "the path's highest hop that moves the guest": {"in which": "the guest moves 1.28 Å", "its top over the lowest pair, eV": {"r²SCAN": 0.05, "PBEsol": 0.04, "RPBE": 0.03, "optB86b-vdW": 0.02}}, "directions": "That barrier is for travel along [0 1 0] or any equivalent. A vacancy that goes further than 4.9 Å from the guest wasn't tried, and might open more directions at that barrier.", "migration barrier in all three dimensions (an upper bound), eV": {"r²SCAN": 1.94, "PBEsol": 1.97, "RPBE": 1.82, "optB86b-vdW": 1.85}, "agreement": "r²SCAN, PBEsol, RPBE and optB86b-vdW put the migration barrier from 0.62 to 0.66 eV, a spread of 6% of r²SCAN's value."}, "rates": {"about": "Each is log₁₀ of a rate in s⁻¹, as ν exp(−E/kT) with that functional's energy. ν is 7.1 THz, the frequency in a sine-shaped well of the limiting hop's r²SCAN height, length and mass. That leaves out the entropy and the number of equivalent hops, which can add two or more decades, and an error of 0.1 eV is 0.75 decades at 400 °C.", "one pair's passages over the highest saddle": {"100 °C": {"r²SCAN": 3.9, "PBEsol": 4.4, "RPBE": 4.3, "optB86b-vdW": 4.5}, "400 °C": {"r²SCAN": 7.9, "PBEsol": 8.2, "RPBE": 8.1, "optB86b-vdW": 8.2}, "800 °C": {"r²SCAN": 9.7, "PBEsol": 9.9, "RPBE": 9.9, "optB86b-vdW": 9.9}}}, "the lowest form, in r²SCAN": {"form": "The guest lies off the sites, 0.71 Å from the nearest. Empty sites: Si (0.7 Å from the guest), Si (2.0 Å from the guest).", "guest's nearest atoms' distances, Å": {"Si": [2.41, 2.5], "Rh": [2.53, 2.54, 2.72, 2.78, 2.78]}, "guest's Bader charge, e": -0.67, "guest's Bader volume, Å³": 20.0, "guest's moment, μB": 0.0, "relaxation volume, Å³": 1.2, "atoms around the guest (x y z from it, Å)": "Si -1.51 1.82 -0.47; Si 0.42 -2.45 0.23; Rh -0.57 -1.24 2.13; Rh -0.52 0.58 -2.41; Rh 2.24 0.48 -1.47; Rh -0.57 2.02 1.82; Rh 2.20 -1.13 1.27; Rh -0.50 -2.50 -2.02; Rh 2.19 2.08 1.21; Si 1.17 -1.05 -3.00"}, "the highest saddle, in r²SCAN": {"on a hop in which": "an atom of Si moves 1.49 Å", "that atom's nearest atoms' distances, Å": {"Pt": [2.25], "Rh": [2.29, 2.35, 2.48, 2.53, 2.85], "Si": [2.89]}, "guest's nearest atoms' distances, Å": {"Si": [2.25, 2.79], "Rh": [2.57, 2.61, 2.63, 2.66, 2.69, 2.69]}, "guest's Bader charge, e": -0.84, "guest's Bader volume, Å³": 19.1, "guest's moment, μB": 0.0, "relaxation volume, Å³": 4.3, "atoms around the guest (x y z from it, Å)": "Si -2.15 0.61 -0.28; Rh 1.83 0.11 -1.81; Rh -1.06 -1.59 1.77; Rh 1.74 -1.67 1.06; Rh -1.02 0.14 -2.45; Rh 1.70 1.82 1.02; Rh -1.09 1.79 1.69; Si -0.09 -2.79 -0.05; Si -0.07 3.09 -0.04"}, "path": {"about": "Energies here are r²SCAN's with the quicker settings, over form A, which is the lowest with the final ones. These hops can be repeated without end, and each round advances the guest by 1.55 Å along [0 1 0] on average.", "forms": {"A": {"energy, eV": 0.0, "form": "The guest lies off the sites, 0.71 Å from the nearest. Empty sites: Si (0.7 Å from the guest), Si (2.0 Å from the guest)."}, "B": {"energy, eV": 0.54, "form": "The guest is on a site of Si, 0.07 Å from its centre. Empty or shared sites: Si (2.7 Å from the guest), Si (2.7 Å from the guest). An atom of Si lies off the sites, 2.25 Å from the guest."}}, "hops": [{"from": "A", "to": "B", "in which": "an atom of Si moves 1.49 Å", "top, eV": 0.66}, {"from": "B", "to": "A", "in which": "an atom of Si moves 1.49 Å", "top, eV": 0.66}, {"from": "A", "to": "A", "in which": "the guest moves 1.28 Å", "top, eV": 0.05}]}, "notes_on_the_results": {"doubts": ["A host atom's hop limits the path, and atoms can take wrong sites well under its top. Cycles with two host atoms on wrong sites weren't tried, so the barrier is an upper bound."]}, "run_times": ["r²SCAN relaxation of the perfect supercell, in our DFT code (96 atoms): 36 s on 16 vCPUs (AMD EPYC).", "r²SCAN single points at the full cutoff, on the fine mesh with a search for lower electronic states, and on the coarse mesh, in our DFT code, 8 runs (95 to 96 atoms): 34 to 96 s each on one H100.", "single points in PBEsol, RPBE, optB86b-vdW, in our DFT code, 4 runs (95 to 96 atoms): 9 to 25 s each on one H100.", "relaxations of a reference crystal or molecule in each functional, in our DFT code, 8 runs (1 to 8 atoms): 11 to 162 s each on 8 vCPUs (AMD EPYC, AMD EPYC 9755, Intel Xeon).", "a search for forms and paths with the learned potential PET-OMat-S 1.0, which only proposes structures (95 atoms): 1,159 s on 8 vCPUs (AMD EPYC).", "a stretch of the search for the lowest path, which is many r²SCAN relaxations and elastic bands, in our DFT code (95 atoms): 144 s on one H100.", "a search for single sites' forms with the learned potential PET-OMat-S 1.0, which only proposes structures, 2 runs (95 to 96 atoms): 102 to 235 s each on 4 vCPUs (AMD EPYC).", "r²SCAN relaxations of one site, in our DFT code, 2 runs (95 to 96 atoms): 62 to 111 s each on 8 vCPUs (AMD EPYC, AMD EPYC 9755)."]}